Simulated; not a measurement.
{"formula": "TlNpS2F", "space_group": "P2_1/m", "property": "Bader charges", "method": {"name": "r²SCAN+rVV10, with Bader's analysis of the density", "program": "our DFT code", "known_error": "In our tests on over 100 crystals, our DFT code's and VASP's mean charges of an element differed by 0.01 e in the median, and by about 0.3 e at most, in perchlorates, where our DFT code's match a calculation with all the electrons."}, "notes": ["A Bader charge is not an oxidation state: in a salt it's usually smaller, and in an alloy it also counts how the atoms share the space.", "Our own script averages the atoms' charges, and gives any maximum of the density on a bond between two like atoms of a non-metal or metalloid to those atoms.", "The values leave out spin–orbit coupling.", "The remaining notes are on the crystal's structure and ground state.", "A partly filled 5f shell has several states in r²SCAN, and a calculation can end in one that is up to 0.1 eV per atom above the lowest, with another gap and another ranking of the magnetic orders.", "The ground state's moments on neptunium are the spins alone, without the orbital moments that spin–orbit coupling brings. The real moments on neptunium, and their order, may be quite different, or they may vanish.", "r²SCAN+rVV10 can choose the wrong magnetic order, or give one to a crystal that really has none."], "caution": "The crystal's structure or ground state is in some doubt; see the notes after the results.", "structure": {"cell": {"a": 7.798, "b": 4.025, "c": 8.568, "beta": 106.58}, "sites": [["Tl", "2e", 0.2298, 0.25, 0.311], ["Np", "2e", 0.3186, 0.25, 0.817], ["S", "2e", 0.6499, 0.25, 0.3776], ["S", "2e", 0.6826, 0.25, 0.9648], ["F", "2e", 0.0377, 0.25, 0.7366]], "relaxed_in": "r²SCAN+rVV10", "starting_structure": "a calculated one from the Alexandria database"}, "values": {"mean_charges_e": {"Tl": 0.72, "Np": 2.18, "S": -1.08, "F": -0.74}, "mean_basin_volumes_Å3": {"Tl": 30.8, "Np": 18.9, "S": 30.5, "F": 17.4}}, "ground_state": {"method": "r²SCAN+rVV10", "program": "our DFT code", "energy_above_hull_meV_per_atom": 101, "magnetic_order": "ferromagnetic", "kind_of_order_is_decided_in_this_method": false}, "notes_on_the_results": {"notes": ["The remaining notes are on the crystal's structure and ground state.", "The magnetic order is undecided, since the states that were compared may fill their orbitals differently.", "r²SCAN puts the filled 5f levels of neptunium too high and the empty ones too low, so the real gap may be much wider than r²SCAN's. The ground state leaves out spin–orbit coupling, which may narrow its gap."]}, "run_times": {"this_property": ["Our DFT code, r²SCAN+rVV10 single point with Bader charges (10 atoms, 150 k-points, spin-polarised): 3.2 min on 16 vCPUs (Intel Xeon)."]}}